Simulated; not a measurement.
{"formula": "MgGeSe3", "space_group": "P2_1/m", "property": "effective masses", "method": {"name": "r²SCAN+rVV10 without spin–orbit coupling or phonons, as the bare bands' conductivity masses, averaged over each edge's carriers at 300 K", "program": "The DFT code and BoltzTraP2 26.3.1", "known_error": "In our tests against HSE06 with spin–orbit coupling, r²SCAN's mean masses were 8% off for the electrons of 12 semiconductors and 13% off for the holes of nine, which were mostly too light."}, "notes": ["The layers lie in the ab plane.", "A carrier's mass is the harmonic mean over directions.", "The distance to the next band is the least at one k-point, among the states within 0.1 eV of the edge."], "caution": "The crystal's structure or ground state is in some doubt; see the notes after the results.", "values": {"electron_mass_mₑ": 0.32, "electron_masses_by_direction_mₑ": {"along b": 0.14, "at 16° from [10−1]": 0.52, "at 13° from [101]": 3.4}, "electron_mass_within_layers_mₑ": 0.24, "electron_density_of_states_mass_mₑ": 0.67, "effective_density_of_conduction_states_at_300_K_per_cm3": 1.4e+19, "conduction_bottom_at": "Γ", "distance_to_the_next_conduction_band_eV": 0.55, "hole_mass_mₑ": 0.88, "hole_masses_by_direction_mₑ": {"along b": 0.31, "along [10−1]": 8.1, "at 29° from [101]": 11}, "hole_mass_within_layers_mₑ": 0.61, "hole_density_of_states_mass_mₑ": 2.0, "effective_density_of_valence_states_at_300_K_per_cm3": 7.3e+19, "valence_top_at": "Γ", "distance_to_the_next_valence_band_eV": 0.21}, "structure": {"cell": {"a": 6.377, "b": 3.78, "c": 10.915, "beta": 99.06}, "sites": [["Mg", "2e", 0.0984, 0.25, 0.1711], ["Ge", "2e", 0.3198, 0.25, 0.7376], ["Se", "2e", 0.1869, 0.25, 0.9267], ["Se", "2e", 0.6673, 0.25, 0.7076], ["Se", "2e", 0.8654, 0.25, 0.3724]], "relaxed_in": "r²SCAN+rVV10", "starting_structure": "a calculated one from the Alexandria database"}, "ground_state": {"method": "r²SCAN+rVV10", "program": "dft", "energy_above_hull_meV_per_atom": 92, "magnetic_order": "none"}, "notes_on_the_results": {"notes": ["The remaining notes are on the crystal's structure and ground state.", "At its size, the gap in r²SCAN+rVV10 is typically 20 to 40% too narrow, by our tests, and can be under half the real one."]}, "run_times": {"this_property": ["r²SCAN+rVV10 single point with band energies, 6 runs (10 atoms, 80 k-points): from 8 s (bands at 64 k-points) to 15 s (bands at 320 k-points) on 16 vCPUs (AMD EPYC), summing to 81 s.", "BoltzTraP2, band interpolation and Boltzmann transport (10 atoms, 5 bands, 629 irreducible k-points): 32 s on 4 vCPUs (AMD EPYC).", "Together these used 24 vCPU-minutes."]}}